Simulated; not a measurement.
{"material": "amorphous SiO₂/largely crystalline HfO₂ with an oxide layer of 50% Al and 50% In", "family": "dipole layers between amorphous silica and largely crystalline hafnia", "design": {"dopant": "Al", "codopant": "In", "share": 50}, "added_cations_1e14_per_cm2": {"Al": 3.63, "In": 3.63}, "method": "Learned potentials made this structure. NEP89 quenched the two films, and PET-MAD relaxed them, and then, with every mass set to 25 u, melted the middle of the stack at 5000 K, held it at 3200 K for 4.5 ps, cooled it to 1400 K in 9 ps and then to 100 K, and relaxed it. r²SCAN at 500 eV (PAW, Γ point, dipole correction) then relaxed it for up to 12 steps, towards 0.12 eV/Å. Atoms tagged 0 stayed where the potentials put them, and those tagged 2 moved as one body. The undoped stacks' and crystalline oxides' values were calculated beforehand in the DFT code, with the same PAW files. A threshold shift is the vacuum step of a blank, which is the same stack with a layer of HfO₂, less this stack's.", "check_against_measurements": "This method missed its check: for six elements, differences between mean shifts were 0.32 V off, where 0.25 was allowed and predicting no change gives 0.44. That supports a large change's direction, and not its size. The other quantities are unchecked. Measured with Al alone, in other stacks: +40 mV for each 10¹⁴/cm² (Suarez-Segovia et al., IEEE Electron Device Letters), and +0.12 V for 0.56 nm of its oxide (Zheng et al., IEEE Transactions on Electron Devices, 2022). No measured shift was compared for In.", "limits": "There is no silicon channel, gate metal or fixed charge, and the layer was put at the interface by hand. The potentials have no explicit long-range electrostatics. PET-MAD's energies favour large dipoles more than r²SCAN's do, so it probably exaggerates differences between layers. The slab's free faces can set its gap. The melt's height is fixed by an assumed volume for each oxide, which the added thickness mostly repeats.", "note": "This is one small glass. Its step scatters from glass to glass by 0.6 to 1.2 V, depending on the layer, so only the mean of many is a prediction. A state's shares are as the DFT code divides it among the atoms, and another division would give other shares.", "zero_of_the_shifts": "The blank only adds HfO₂ to HfO₂, which should shift nothing, yet its vacuum step lies 0.26 ± 0.05 V from that of the stack with no layer, for an unknown cause. So the zero of these shifts is unsure by about that much, and those from the blank were mostly more negative than the measured ones.", "threshold_shift_of_all_cells_V": {"mean": 0.037, "standard_error": 0.075, "cells": 128, "mean_from_the_stack_with_no_layer": 0.302}, "r2SCAN": {"vacuum_step_hafnia_less_silica_eV": -1.513, "slab_gap_eV": 2.72, "highest_filled_state_shares": {"Si": 0.0, "O": 0.96, "Hf": 0.04, "In": 0.0, "Al": 0.0}, "lowest_empty_state_shares": {"Si": 0.0, "O": 0.5, "Hf": 0.1, "In": 0.39, "Al": 0.01}, "threshold_shift_V": -0.404, "largest_force_left_eV_per_angstrom": 0.062, "dopants": {"Al": {"effective_coordination_number": 3.92, "oxygen_bond_angstrom": 1.773, "share_of_its_oxygens_on_Si": 0.08, "share_of_its_oxygens_on_Hf": 0.85}, "In": {"effective_coordination_number": 4.45, "oxygen_bond_angstrom": 2.121, "share_of_its_oxygens_on_Si": 0.17, "share_of_its_oxygens_on_Hf": 0.89}}, "Si_O_Si_bridges": 43, "oxygens_on_one_Si": 10, "O_O_bonds": 0}, "structure_from_the_learned_potentials": {"cell_angstrom": [10.5, 10.5, 29.0], "elements": "Si Si O O Si O Si O O O O O Si O O O Si O O O O Si O O Si O O O O O Si O O O O O O Si O O Si O O O Si O O O O O O Si O Si O O O Si O Si Si O Si Si Si Si Si O Si O Si O O O O Hf O Hf O O Hf O O Hf Hf Hf O Hf Hf O Hf O O O O O O O O Hf Hf O O O Hf Hf O Hf O O O O O Hf O O Hf Hf O O O Hf O O O O O Hf O O O Hf Hf O O O O Hf Hf Hf O O O O In In O Al O O Al O O In O Al In O O Al O O O O", "tags": "11101100101010010100111100111001100011101110011100100000011110100000011022212222111112112111122221212221221222112112221111211121112221221121212111111111111111111111", "positions_angstrom": [[9.707, 7.54, 11.925], [9.789, 4.531, 11.554], [9.427, 7.601, 10.299], [8.092, 8.083, 7.964], [0.195, 2.819, 9.316], [8.709, 9.358, 16.156], [3.524, 4.917, 7.989], [3.116, 3.634, 7.045], [2.548, 8.435, 10.282], [4.098, 6.416, 5.497], [4.027, 2.936, 11.454], [0.769, 2.7, 6.068], [2.105, 7.76, 11.671], [2.774, 8.664, 6.467], [2.64, 6.227, 7.63], [7.672, 1.483, 9.891], [5.498, 5.743, 6.13], [0.135, 4.223, 10.173], [1.29, 6.825, 5.542], [4.812, 10.078, 6.061], [5.111, 8.705, 10.228], [4.454, 4.428, 10.852], [10.044, 5.972, 12.236], [3.605, 0.31, 10.914], [6.309, 0.128, 6.256], [5.06, 5.32, 7.636], [5.719, 8.592, 12.827], [4.54, 5.353, 12.144], [3.435, 4.665, 9.586], [6.863, 2.955, 7.699], [2.055, 2.389, 7.024], [5.134, 1.878, 9.415], [2.077, 6.211, 11.865], [10.346, 6.828, 7.883], [1.585, 2.335, 8.582], [8.13, 5.674, 8.977], [2.891, 8.488, 12.943], [7.401, 0.666, 11.28], [5.936, 1.112, 11.822], [6.619, 6.899, 6.073], [10.057, 1.707, 12.061], [10.408, 1.678, 10.459], [6.87, 6.904, 10.997], [3.594, 10.123, 8.496], [2.75, 7.057, 6.236], [8.191, 4.531, 11.288], [5.929, 4.525, 10.149], [7.408, 9.56, 11.061], [6.418, 1.572, 5.496], [9.166, 7.465, 5.642], [8.553, 1.131, 12.3], [3.431, 10.082, 6.89], [10.021, 4.987, 6.131], [7.791, 7.989, 6.356], [2.642, 0.963, 6.526], [6.151, 4.342, 5.522], [6.517, 0.387, 7.84], [6.29, 8.392, 11.311], [0.629, 8.444, 12.072], [3.732, 9.499, 9.962], [4.642, 1.55, 10.931], [9.66, 3.036, 8.051], [7.232, 5.436, 10.347], [9.029, 7.041, 8.803], [10.364, 6.546, 6.272], [6.956, 3.012, 6.066], [6.589, 1.735, 8.726], [8.534, 3.008, 5.669], [9.867, 3.431, 6.477], [10.327, 7.213, 17.376], [3.253, 1.909, 14.349], [7.341, 9.453, 5.803], [6.0, 7.447, 23.498], [8.392, 9.196, 21.49], [3.192, 0.446, 23.445], [2.381, 0.398, 17.2], [5.671, 2.197, 21.687], [9.809, 0.443, 21.976], [5.999, 0.447, 23.498], [3.143, 9.198, 21.488], [1.523, 7.54, 16.357], [7.09, 4.061, 16.214], [9.993, 3.895, 19.854], [1.643, 3.766, 16.136], [0.228, 1.988, 19.249], [7.144, 9.196, 23.075], [4.819, 0.43, 19.979], [4.089, 2.056, 19.392], [4.558, 7.447, 21.971], [3.582, 9.457, 18.111], [5.228, 8.33, 18.138], [0.372, 8.374, 14.869], [7.124, 9.259, 18.188], [5.671, 5.696, 21.686], [3.142, 2.198, 21.489], [0.75, 0.444, 23.501], [3.142, 5.7, 21.489], [3.405, 6.943, 17.414], [8.44, 3.948, 23.45], [3.12, 5.854, 19.284], [1.896, 5.694, 23.076], [5.999, 3.948, 23.5], [0.42, 9.195, 21.688], [1.522, 5.022, 18.085], [7.145, 5.696, 23.076], [1.895, 2.194, 23.076], [2.591, 3.432, 14.126], [7.144, 2.196, 23.076], [0.75, 3.945, 23.504], [3.191, 3.947, 23.444], [5.998, 2.813, 18.622], [4.563, 7.318, 19.747], [8.392, 2.198, 21.492], [4.499, 8.797, 14.324], [1.61, 7.132, 19.647], [3.192, 7.447, 23.447], [9.808, 7.444, 21.976], [4.559, 3.948, 21.972], [4.02, 1.616, 17.438], [1.267, 2.33, 17.628], [3.986, 4.08, 19.822], [10.324, 5.906, 18.944], [0.42, 5.695, 21.689], [5.598, 9.255, 15.979], [4.774, 2.122, 14.804], [9.552, 7.638, 19.747], [0.419, 2.195, 21.691], [1.473, 9.76, 13.745], [2.113, 0.861, 19.34], [9.905, 0.166, 19.685], [0.752, 7.444, 23.501], [1.896, 9.193, 23.075], [9.808, 3.944, 21.977], [0.481, 0.77, 12.99], [8.441, 7.447, 23.45], [8.441, 0.445, 23.448], [4.117, 4.316, 16.483], [9.372, 9.062, 18.376], [4.559, 0.448, 21.973], [5.508, 2.769, 16.53], [5.67, 9.198, 21.685], [9.036, 2.147, 18.133], [8.392, 5.699, 21.491], [5.949, 6.544, 17.162], [3.039, 5.424, 13.513], [2.053, 9.21, 19.692], [2.608, 9.288, 15.565], [7.533, 5.743, 16.723], [0.862, 9.5, 17.748], [8.314, 6.649, 15.525], [4.461, 6.016, 16.322], [8.81, 8.134, 13.114], [10.32, 3.599, 15.603], [7.83, 3.475, 19.253], [3.227, 0.462, 13.587], [9.061, 8.049, 14.893], [8.681, 2.634, 16.146], [1.84, 5.788, 15.376], [7.09, 1.277, 16.206], [7.12, 10.031, 16.515], [8.445, 5.288, 18.221], [4.296, 6.848, 14.768], [10.119, 3.27, 12.538], [2.13, 1.576, 15.531]]}, "structure_after_r2SCAN": {"cell_angstrom": [10.5, 10.5, 29.0], "elements": "Si Si O O Si O Si O O O O O Si O O O Si O O O O Si O O Si O O O O O Si O O O O O O Si O O Si O O O Si O O O O O O Si O Si O O O Si O Si Si O Si Si Si Si Si O Si O Si O O O O Hf O Hf O O Hf O O Hf Hf Hf O Hf Hf O Hf O O O O O O O O Hf Hf O O O Hf Hf O Hf O O O O O Hf O O Hf Hf O O O Hf O O O O O Hf O O O Hf Hf O O O O Hf Hf Hf O O O O In In O Al O O Al O O In O Al In O O Al O O O O", "tags": "11101100101010010100111100111001100011101110011100100000011110100000011022212222111112112111122221212221221222112112221111211121112221221121212111111111111111111111", "positions_angstrom": [[9.766, 7.541, 11.872], [9.806, 4.53, 11.545], [9.45, 7.608, 10.271], [8.092, 8.083, 7.964], [0.197, 2.818, 9.305], [8.831, 9.397, 15.987], [3.524, 4.917, 7.989], [3.116, 3.634, 7.045], [2.599, 8.383, 10.193], [4.098, 6.416, 5.497], [4.056, 2.896, 11.454], [0.769, 2.7, 6.068], [2.154, 7.72, 11.58], [2.774, 8.664, 6.467], [2.64, 6.227, 7.63], [7.69, 1.512, 9.878], [5.498, 5.743, 6.13], [0.146, 4.219, 10.166], [1.29, 6.825, 5.542], [4.812, 10.078, 6.061], [5.163, 8.691, 10.15], [4.487, 4.378, 10.818], [10.08, 5.977, 12.215], [3.634, 0.26, 10.894], [6.309, 0.128, 6.256], [5.06, 5.32, 7.636], [5.804, 8.617, 12.735], [4.597, 5.33, 12.086], [3.449, 4.625, 9.577], [6.863, 2.955, 7.699], [2.055, 2.389, 7.024], [5.135, 1.862, 9.411], [2.102, 6.173, 11.763], [10.346, 6.828, 7.883], [1.585, 2.335, 8.582], [8.13, 5.674, 8.977], [2.962, 8.463, 12.822], [7.434, 0.653, 11.239], [5.964, 1.062, 11.794], [6.619, 6.899, 6.073], [10.066, 1.703, 12.034], [10.412, 1.668, 10.438], [6.886, 6.889, 10.956], [3.594, 10.123, 8.496], [2.75, 7.057, 6.236], [8.206, 4.538, 11.297], [5.964, 4.465, 10.121], [7.468, 9.559, 10.957], [6.418, 1.572, 5.496], [9.166, 7.465, 5.642], [8.57, 1.109, 12.284], [3.431, 10.082, 6.89], [10.021, 4.987, 6.131], [7.791, 7.989, 6.356], [2.642, 0.963, 6.526], [6.151, 4.342, 5.522], [6.517, 0.387, 7.84], [6.352, 8.395, 11.222], [0.695, 8.435, 11.976], [3.769, 9.466, 9.927], [4.662, 1.507, 10.921], [9.66, 3.036, 8.051], [7.242, 5.412, 10.333], [9.029, 7.041, 8.803], [10.364, 6.546, 6.272], [6.956, 3.012, 6.066], [6.589, 1.735, 8.726], [8.534, 3.008, 5.669], [9.867, 3.431, 6.477], [10.413, 7.194, 17.189], [3.302, 1.915, 14.16], [7.341, 9.453, 5.803], [6.112, 7.432, 23.268], [8.504, 9.18, 21.26], [3.304, 0.431, 23.215], [2.491, 0.382, 17.012], [5.782, 2.181, 21.457], [9.921, 0.427, 21.746], [6.111, 0.432, 23.268], [3.254, 9.182, 21.258], [1.627, 7.541, 16.221], [7.191, 4.058, 16.013], [10.111, 3.874, 19.631], [1.725, 3.753, 15.964], [0.325, 1.974, 19.035], [7.255, 9.18, 22.845], [4.934, 0.404, 19.744], [4.226, 2.043, 19.164], [4.67, 7.431, 21.741], [3.671, 9.425, 17.917], [5.341, 8.343, 17.958], [0.471, 8.353, 14.733], [7.253, 9.254, 18.001], [5.782, 5.68, 21.456], [3.254, 2.182, 21.259], [0.862, 0.428, 23.271], [3.254, 5.684, 21.259], [3.526, 6.936, 17.226], [8.552, 3.932, 23.22], [3.24, 5.836, 19.073], [2.007, 5.678, 22.846], [6.111, 3.932, 23.27], [0.532, 9.18, 21.458], [1.632, 5.015, 17.898], [7.256, 5.68, 22.846], [2.007, 2.179, 22.846], [2.623, 3.426, 13.96], [7.256, 2.18, 22.846], [0.862, 3.929, 23.274], [3.302, 3.931, 23.214], [6.114, 2.782, 18.388], [4.675, 7.302, 19.548], [8.503, 2.182, 21.262], [4.57, 8.798, 14.205], [1.725, 7.123, 19.42], [3.303, 7.431, 23.217], [9.919, 7.429, 21.746], [4.67, 3.932, 21.742], [4.14, 1.584, 17.216], [1.418, 2.346, 17.468], [4.128, 4.073, 19.598], [10.432, 5.895, 18.745], [0.531, 5.679, 21.459], [5.689, 9.258, 15.847], [4.83, 2.142, 14.588], [9.66, 7.62, 19.549], [0.531, 2.179, 21.461], [1.544, 9.756, 13.618], [2.211, 0.826, 19.132], [10.005, 0.148, 19.47], [0.863, 7.429, 23.271], [2.008, 9.178, 22.845], [9.919, 3.928, 21.747], [0.506, 0.775, 12.954], [8.552, 7.431, 23.22], [8.553, 0.43, 23.218], [4.225, 4.32, 16.291], [9.46, 9.054, 18.191], [4.671, 0.432, 21.743], [5.6, 2.767, 16.296], [5.782, 9.182, 21.455], [9.159, 2.131, 17.89], [8.503, 5.683, 21.261], [6.064, 6.535, 17.002], [3.083, 5.433, 13.415], [2.143, 9.188, 19.483], [2.706, 9.291, 15.403], [7.634, 5.73, 16.544], [0.956, 9.475, 17.541], [8.389, 6.684, 15.379], [4.589, 6.014, 16.151], [8.869, 8.193, 13.019], [10.404, 3.621, 15.454], [7.943, 3.444, 19.014], [3.282, 0.452, 13.433], [9.166, 8.066, 14.771], [8.763, 2.612, 15.896], [1.919, 5.792, 15.226], [7.176, 1.263, 15.974], [7.224, 10.032, 16.334], [8.549, 5.265, 18.028], [4.388, 6.861, 14.621], [10.115, 3.26, 12.523], [2.203, 1.568, 15.36]]}, "run_times": ["melt and quench of 2 cells with the learned potential PET-MAD, 64 runs (164 atoms): 1,983 to 5,738 s each on 4 vCPUs (AMD EPYC, Intel Xeon).", "r²SCAN relaxation, 128 runs (164 atoms): 97 to 1,461 s each on 16 vCPUs (AMD EPYC, Intel Xeon).", "HSE06 single point, 4 runs (164 atoms): 412 to 609 s each on 16 vCPUs (AMD EPYC)."]}